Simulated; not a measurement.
{"material": "amorphous Hf₆₃Sc₃₂La₅ oxide", "family": "amorphous high-κ oxides", "design": {"base": "Hf", "second": "Sc", "second_percent": 32, "third": "La", "third_percent": 5, "fourth": null, "fourth_percent": 0, "nitrogen": 0}, "nominal_atomic_percent": {"Hf": 22.38, "La": 1.78, "O": 64.48, "Sc": 11.37}, "method": "One cell of this glass, which learned potentials quenched from the melt and DFT then relaxed. One cell's values scatter about the glass's. Springs kept the hot anions from pairing. So fast a quench leaves more disorder than a real glass has, and the composition may really crystallise or unmix. VASP then calculated the cells in r²SCAN+rVV10 at one k-point, without spin. A cell counts as relaxed if no force is over 0.15 eV/Å. A learned potential proposes how the ions follow a strain or a field, and directions in which it slides are pinned. That can leave one cell's modulus a fifth too high. The moduli are Voigt's averages, an upper bound. Neighbours are counted within 1.32 times the cation's usual distance to its three nearest anions, and their means are over the cations. The mean bond length averages each kind of bond's median. The formation energy is from the elements' crystals and molecules, whose runs had their own cutoff and k-meshes, with no correction. The electrons' responses are plain r²SCAN's. The spectrum is of independent electrons on a finer mesh, with the empty bands raised by HSE06's shift. Tauc's line is fitted where α is 30,000 to 200,000 per cm, and no gap is given where it ends well below the cells' lowest transitions. The index is at 633 nm, from ε∞ in a finite field, with that spectrum's dispersion.", "check_against_measurements": {"summary": "Against measurements on dense films and bulk glasses of oxides and oxynitrides, this method's mean error, and its root-mean-square error in a change, were: density 1% low and 5% (45 cases); Young's modulus 18% low and 21% (29 cases); index 1% high and 3% (34 cases); dielectric constant κ 3% low and 37% (76 cases); Tauc gap 13% low and 23% (31 cases, and 1 with no value). Over amorphous materials of all sorts, they were 1% high and 2% for 50 bond lengths, and 1% high and 13% for 53 coordination numbers. No formation energy or thermal conductivity was compared.", "properties": {"density": {"bar": "met", "least_change_taken_as_resolved": "12%"}, "Young's modulus": {"bar": "missed, with an error in a change of 21% (23% among films), against a bar of 11% and 64% for predicting no change", "least_change_taken_as_resolved": "26%"}, "refractive index": {"bar": "missed, with an error in a change of 4.1% among films, against a bar of 3.5% and 19% for predicting no change", "least_change_taken_as_resolved": "7%"}, "dielectric constant κ": {"bar": "missed, with an error in a change of 37% (45% among films), against a bar of 15% and 90% for predicting no change", "least_change_taken_as_resolved": "57%"}, "Tauc gap": {"bar": "missed, with an error in a change of 23%, against a bar of 9% and 39% for predicting no change", "least_change_taken_as_resolved": "26%"}, "mean bond length": {"bar": "missed, with an error in a change of 2.7% among films, against a bar of 2% and 22% for predicting no change", "least_change_taken_as_resolved": "4%"}, "mean coordination number": {"bar": "missed, with an error in a change of 13% (15% among films), against a bar of 10% and 69% for predicting no change", "least_change_taken_as_resolved": "17%"}}}, "atoms_in_the_cell": {"Hf": 23, "La": 1, "O": 64, "Sc": 11}, "density_g_per_cm3": 7.916, "youngs_modulus_gpa": 167.902, "mean_coordination": 6.4, "mean_bond_length_angstrom": 2.126, "formation_energy_ev_per_atom": -3.779, "static_dielectric_constant": 19.943, "refractive_index": 2.101, "tauc_gap_ev": 5.483, "bulk_modulus_gpa": 153.907, "shear_modulus_gpa": 63.687, "electronic_dielectric_constant": 4.283, "hse06_gap_between_levels_at_gamma_ev": 5.353, "failures": [], "structure_from_the_learned_potential": {"cubic_cell_side_angstrom": 10.677, "positions_angstrom": {"Hf": [[4.871, 6.514, 4.666], [6.172, 7.155, 10.208], [4.989, 9.402, 2.584], [0.223, 5.898, 5.261], [0.66, 9.306, 1.713], [3.146, 6.48, 8.001], [8.553, 4.295, 8.079], [9.231, 7.555, 10.004], [1.011, 4.491, 0.007], [8.338, 10.118, 8.288], [8.621, 2.255, 0.002], [10.471, 2.456, 3.029], [2.645, 4.394, 3.527], [5.06, 1.836, 4.265], [6.324, 2.04, 7.52], [8.004, 0.004, 2.356], [2.403, 3.722, 6.655], [9.615, 1.618, 5.887], [2.112, 0.795, 4.963], [5.396, 0.934, 10.322], [3.871, 3.79, 9.767], [3.438, 6.627, 1.274], [8.926, 5.308, 1.745]], "La": [[4.561, 9.485, 7.436]], "O": [[2.382, 2.951, 0.313], [3.774, 7.432, 6.123], [5.018, 2.748, 0.479], [7.097, 5.654, 2.998], [4.949, 7.344, 8.648], [9.145, 5.531, 6.407], [7.399, 2.95, 9.143], [7.772, 3.758, 1.217], [9.525, 8.297, 8.094], [7.198, 3.66, 6.678], [7.507, 8.71, 9.733], [3.653, 0.329, 3.659], [8.461, 8.296, 5.067], [10.008, 10.366, 6.635], [6.422, 3.261, 3.932], [1.186, 1.84, 6.563], [4.949, 8.019, 0.859], [7.191, 0.908, 0.679], [9.543, 1.275, 1.702], [1.869, 3.408, 8.664], [1.568, 5.644, 6.956], [3.442, 2.287, 5.503], [1.619, 0.191, 1.033], [0.172, 0.899, 4.374], [10.003, 3.549, 9.764], [6.953, 9.024, 2.054], [4.669, 2.193, 8.699], [1.255, 9.483, 3.658], [9.443, 9.112, 2.665], [5.935, 8.449, 4.31], [5.522, 0.774, 6.033], [9.34, 0.877, 9.343], [1.253, 0.02, 8.741], [3.98, 4.617, 7.853], [9.502, 5.946, 3.624], [4.404, 5.573, 2.82], [4.137, 3.008, 2.839], [6.213, 0.342, 3.415], [2.4, 9.867, 6.119], [9.197, 3.071, 4.436], [10.285, 6.027, 0.214], [2.106, 8.146, 0.951], [1.763, 6.352, 4.033], [4.436, 0.14, 1.225], [7.91, 6.806, 0.808], [7.88, 6.137, 8.787], [4.061, 10.288, 9.446], [3.718, 7.936, 3.232], [3.743, 4.85, 5.196], [6.518, 0.356, 8.73], [8.531, 0.264, 4.337], [2.242, 8.225, 8.533], [5.028, 5.41, 0.188], [1.786, 2.399, 3.114], [9.825, 2.95, 7.329], [1.114, 4.052, 4.949], [2.602, 5.692, 9.944], [7.92, 0.925, 6.793], [0.46, 7.916, 5.732], [10.346, 8.989, 0.003], [2.078, 5.168, 1.705], [6.591, 6.164, 5.621], [6.944, 9.025, 7.047], [10.476, 3.908, 1.682]], "Sc": [[0.776, 9.178, 7.465], [5.793, 4.132, 2.034], [2.321, 9.682, 10.048], [10.077, 9.469, 4.658], [7.703, 4.581, 4.805], [3.037, 1.593, 1.694], [2.293, 8.168, 4.73], [7.751, 7.615, 3.305], [0.507, 1.871, 8.559], [7.939, 7.235, 6.794], [7.006, 10.045, 5.287]]}}, "structure_relaxed_by_dft": {"cubic_cell_side_angstrom": 10.652, "positions_angstrom": {"Hf": [[4.859, 6.495, 4.647], [6.163, 7.144, 10.203], [4.952, 9.383, 2.578], [0.228, 5.874, 5.26], [0.64, 9.326, 1.711], [3.168, 6.466, 7.969], [8.543, 4.275, 8.087], [9.212, 7.541, 9.981], [1.024, 4.489, 10.624], [8.324, 10.099, 8.277], [8.625, 2.254, 0.025], [10.466, 2.459, 3.034], [2.651, 4.368, 3.523], [5.042, 1.821, 4.249], [6.297, 2.042, 7.503], [7.97, 10.645, 2.337], [2.394, 3.704, 6.642], [9.56, 1.623, 5.867], [2.096, 0.79, 4.931], [5.393, 0.928, 10.289], [3.886, 3.8, 9.765], [3.412, 6.623, 1.294], [8.927, 5.292, 1.731]], "La": [[4.55, 9.471, 7.415]], "O": [[2.402, 2.965, 0.32], [3.757, 7.417, 6.109], [5.026, 2.743, 0.483], [7.076, 5.638, 2.993], [4.966, 7.316, 8.619], [9.127, 5.512, 6.402], [7.385, 2.922, 9.131], [7.751, 3.754, 1.211], [9.507, 8.269, 8.075], [7.186, 3.65, 6.667], [7.492, 8.708, 9.728], [3.655, 0.306, 3.643], [8.423, 8.276, 5.058], [9.977, 10.348, 6.624], [6.406, 3.251, 3.927], [1.199, 1.83, 6.548], [4.899, 8.019, 0.841], [7.187, 0.901, 0.664], [9.528, 1.261, 1.718], [1.831, 3.431, 8.666], [1.569, 5.623, 6.932], [3.427, 2.295, 5.459], [1.624, 0.215, 1.019], [0.148, 0.903, 4.366], [9.956, 3.57, 9.725], [6.918, 8.985, 2.051], [4.647, 2.19, 8.689], [1.253, 9.493, 3.657], [9.414, 9.087, 2.661], [5.889, 8.43, 4.312], [5.498, 0.77, 6.015], [9.334, 0.889, 9.323], [1.256, 0.005, 8.721], [3.972, 4.591, 7.838], [9.495, 5.946, 3.603], [4.391, 5.555, 2.819], [4.141, 2.997, 2.822], [6.201, 0.344, 3.39], [2.392, 9.844, 6.102], [9.167, 3.079, 4.416], [10.277, 6.021, 0.204], [2.076, 8.143, 0.974], [1.776, 6.32, 4.03], [4.432, 0.14, 1.217], [7.902, 6.798, 0.821], [7.861, 6.13, 8.782], [4.058, 10.258, 9.425], [3.69, 7.904, 3.209], [3.732, 4.836, 5.201], [6.498, 0.349, 8.695], [8.495, 0.26, 4.327], [2.251, 8.2, 8.517], [5.04, 5.398, 0.201], [1.8, 2.365, 3.115], [9.81, 2.95, 7.301], [1.093, 4.017, 4.919], [2.627, 5.694, 9.927], [7.89, 0.925, 6.781], [0.455, 7.896, 5.709], [10.32, 8.994, 10.645], [2.062, 5.146, 1.703], [6.571, 6.151, 5.615], [6.937, 9.003, 7.04], [10.445, 3.864, 1.632]], "Sc": [[0.779, 9.148, 7.449], [5.786, 4.123, 2.024], [2.323, 9.643, 10.037], [10.038, 9.445, 4.655], [7.679, 4.557, 4.806], [3.048, 1.598, 1.667], [2.287, 8.15, 4.713], [7.743, 7.586, 3.288], [0.507, 1.852, 8.528], [7.9, 7.205, 6.799], [6.978, 10.015, 5.274]]}}, "run_times": ["melt and quench on the learned potential PET-MAD-S 1.6 (with VASP's single points, to correct its pressure), 6 runs (96 to 104 atoms): 6,813 to 11,972 s each on 4 vCPUs (AMD EPYC).", "r²SCAN+rVV10 relaxation in VASP, 6 runs (96 to 104 atoms): 769 to 1,343 s each on 16 vCPUs (AMD EPYC, Intel Xeon).", "r²SCAN response to a field in VASP, 4 runs (99 to 104 atoms): 1,399 to 4,602 s each on 16 vCPUs (AMD EPYC, Intel Xeon).", "r²SCAN+rVV10 force constants in VASP, 4 runs (99 to 104 atoms): 1,242 to 1,693 s each on 16 vCPUs (AMD EPYC).", "r²SCAN+rVV10 elastic constants in VASP, 5 runs (96 to 104 atoms): 1,011 to 1,949 s each on 16 vCPUs (AMD EPYC, Intel Xeon).", "HSE06 levels in VASP, 4 runs (99 to 104 atoms): 434 to 542 s each on 16 vCPUs (AMD EPYC).", "r²SCAN optical spectrum in VASP, 4 runs (99 to 104 atoms): 673 to 1,267 s each on 16 vCPUs (AMD EPYC, Intel Xeon).", "r²SCAN+rVV10 elastic constants in VASP, with no result: 2,021 s on 16 vCPUs (AMD EPYC)."]}